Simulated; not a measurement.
{"formula": "La2FeGe4", "space_group": "Amm2", "property": "magnetic moments under pressure", "method": {"name": "r²SCAN, from cells of slightly less and more volume with the shape and atoms relaxed, at 0 K", "program": "dft", "known_error": "In our tests of r²SCAN on three strongly magnetic metals, the net moment's fall with pressure was within 12% of the measured one in two of them, but three times too small in YFe₂, and in 29 crystals whose d ln m/d ln V was 1 or more, another meta-GGA found no magnetic order in half, and typically differed by a factor of two in the rest."}, "notes": ["The remaining notes are on the crystal's structure and ground state.", "r²SCAN puts the magnetic metals Cr, Fe and Co too low in energy beside many of their compounds, so one that has been made can seem unstable, most of all where that element is among its competing phases.", "r²SCAN can give a metal moments that are too large, or that the real one lacks, and can choose the wrong order."], "caution": "The crystal's structure or ground state is in some doubt; see the notes after the results.", "structure": {"cell": {"a": 4.185, "b": 4.366, "c": 17.134}, "sites": [["La", "2a", 0, 0, 0], ["La", "2b", 0.5, 0, 0.2128], ["Fe", "2a", 0, 0, 0.7965], ["Ge", "2a", 0, 0, 0.3611], ["Ge", "2a", 0, 0, 0.6538], ["Ge", "2b", 0.5, 0, 0.5639], ["Ge", "2b", 0.5, 0, 0.8627]], "relaxed_in": "r²SCAN", "starting_structure": "a guess, made by putting other elements into another crystal's structure, and relaxing or resizing it with learned potentials"}, "values": {"log_moment_slope_with_log_volume": 0.63, "hydrostatic_bulk_modulus_GPa": 74.2}, "ground_state": {"method": "r²SCAN", "program": "dft", "energy_above_hull_meV_per_atom": 40, "magnetic_order": "antiferromagnetic"}, "notes_on_the_results": {"notes": ["With 2% less and more volume (steps of 0.02 in ln V), and the shape and atoms relaxed, in the same magnetic order, the pressure changes by +1.55 and −1.42 GPa, which is a bulk modulus of 74.2 GPa. Each 1% of volume changes a by 0.26%, b by 0.31% and c by 0.43%.", "The integral of the spin density's size, which is 0.45 μB per atom, changes by −1.28% when squeezed and by +1.25% when stretched, so d ln m/d ln V is 0.63.", "The remaining notes are on the crystal's structure and ground state.", "Against the structure on which the magnetic orders were first compared, the lowest one's relaxation strains the crystal by up to 2.0% and shifts atoms by up to 0.09 Å."]}, "run_times": {"this_property": ["r²SCAN relaxation in a fixed cell, 6 runs (14 atoms, 270 k-points, spin-polarised): from 29 s (1 step) to 82 s (4 steps) on 16 vCPUs (AMD EPYC), summing to 6.2 min."]}}